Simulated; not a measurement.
{"material": "amorphous Be₀.₆Mg₀.₄O₀.₇₃N₀.₁₈ on monolayer MoS₂", "family": "amorphous insulators on monolayer channels", "design": {"channel": "MoS2", "host": "Be", "guest": "Mg", "share": 0.4, "nitrogen": 0.2}, "what": "one periodic stack of amorphous Be₀.₆Mg₀.₄O₀.₇₃N₀.₁₈ and monolayer MoS₂, with two interfaces", "formula": "Be51Mg34Mo12H8N16O65S24", "method": "A stack is periodic, with one perfect trigonal prismatic sheet of 12 formula units between the two faces of a film of the insulator. The film was melted and quenched alone by the learned potential PET-MAD, with every mass set to 25 u, and four hydrogens on each face, which extra anions balance (two H₂O in an oxide). Restraints kept it within 21 Å, the anions apart, and each hydrogen on an anion near its face. That potential, with D3's dispersion, laid the sheet on the film and set the stack's height. Then r²SCAN+rVV10 relaxed its atoms for up to about eight steps at Γ, and r²SCAN at one other k-point lined up the sheet and the film's middle by the potentials at their atoms. The insulator's edges are medians over 6 cells of the glass alone, which PET-MAD quenched and r²SCAN relaxed. They are from PBE0 with 1/ε∞ of exact exchange, in one snapshot of PET-MAD's zero-point and 300 K vibrations. The sheet is cut from the 2H crystal, as r²SCAN+rVV10 relaxes that. Its edges are the free sheet's in HSE06, each moved as spin–orbit coupling moves r²SCAN's. The code is our DFT code, but for the crystal, the spin–orbit shifts and the glass's ε∞, which are VASP's.", "check_against_measurements": {"summary": "This method failed its check, against 20 barriers for holes by photoemission on MoS₂ and WS₂ of one or more layers. A change of insulator was 1.31 eV off (root mean square), where 0.5 was allowed and predicting no change gives 1.28. The values were 1.0 eV off, and the worst, one each of TiO₂ and ZnO, 2.5 eV. Three changes of channel on silica were 0.95 eV off, against 0.57. Six conduction edges by internal photoemission were from 0.4 eV too low to 1.4 eV too high. These figures are from before hydrogen was tethered to the anions in the melt. The channel's gap, which the barrier for electrons subtracts, is unchecked, as are the density, the permittivity and the bonds.", "properties": {}}, "caveats": ["The barriers rest on the dipoles of the film's faces, which the potential and the assumed amount of hydrogen set, and the standard errors leave that out. The potential feels no long-range field, and nothing keeps a film unpolarised. So a stack's barriers are for the film's middle, between faces whose own can differ by 2 eV. An insulator that is grown on a sheet may meet it quite differently, and its screening of the sheet's gap isn't included.", "A stack has a gap if r²SCAN gives it over 0.3 eV at its one k-point. The others are averaged in, and the mean is unsound if they are the majority.", "By our own rule, a cell is partly crystallised if its cations' strongest Bragg peak is over half a perfect crystal's. Glassy ones have 0.15 to 0.4 of it, and some lie between.", "The hybrid's gaps of these glasses can miss those of real films by about 2 eV either way. Silica's is 9.9 eV against a measured 8.9 (Afanas'ev and Stesmans, 2000).", "The quick quench leaves defects in some films, such as molecules of water, or silicon with under four anions."], "this_stack": {"electron_barrier_ev": 2.96, "hole_barrier_ev": 0.327, "r2scan_gap_at_one_k_point_ev": 0.519}, "mean_of_all_stacks": {"electron_barrier_ev": 3.146, "hole_barrier_ev": 0.142, "percent_with_a_gap": 62.5}, "partly_crystallised": false, "strongest_bragg_peak_of_the_cations": 0.125, "closest_pair_across_without_hydrogen": {"atoms": "S–O", "angstrom": 2.95}, "hydrogens_on_no_anion": 0, "quench_ps": 15.3, "structure_from_learned_potential": {"lattice_angstrom": [[11.0, 0.0, 0.0], [-5.5, 9.526, 0.0], [0.0, 0.0, 25.404]], "sites_fractional": [["Mo", 0.1498, 0.6655, 0.0568], ["S", 0.815, 0.3313, 0.9949], ["S", 0.8166, 0.334, 0.1161], ["Mo", 0.3162, 0.998, 0.0574], ["S", 0.9839, 0.6665, 0.9956], ["S", 0.9823, 0.6642, 0.1178], ["Mo", 0.1492, 0.1644, 0.0565], ["S", 0.8166, 0.8313, 0.9961], ["S", 0.8155, 0.8309, 0.1187], ["Mo", 0.3167, 0.4988, 0.0563], ["S", 0.9819, 0.1635, 0.9952], ["S", 0.9835, 0.1659, 0.1176], ["Mo", 0.4815, 0.8312, 0.0577], ["S", 0.1506, 0.4997, 0.9949], ["S", 0.1502, 0.4988, 0.1173], ["Mo", 0.4829, 0.3315, 0.0566], ["S", 0.1497, 0.9976, 0.9961], ["S", 0.1492, 0.9991, 0.1185], ["Mo", 0.6494, 0.6648, 0.057], ["S", 0.3161, 0.3314, 0.9953], ["S", 0.3151, 0.3311, 0.1171], ["Mo", 0.8159, 0.9977, 0.0575], ["S", 0.4839, 0.6666, 0.9957], ["S", 0.4829, 0.6648, 0.1181], ["Mo", 0.6482, 0.1659, 0.0571], ["S", 0.3165, 0.8321, 0.9961], ["S", 0.3153, 0.8313, 0.1187], ["Mo", 0.816, 0.4992, 0.056], ["S", 0.482, 0.1641, 0.9957], ["S", 0.4826, 0.1659, 0.1185], ["Mo", 0.9826, 0.8314, 0.0573], ["S", 0.649, 0.4988, 0.9952], ["S", 0.6502, 0.4986, 0.1178], ["Mo", 0.9831, 0.332, 0.0558], ["S", 0.6476, 0.9991, 0.9979], ["S", 0.6494, 0.9993, 0.1188], ["Be", 0.2937, 0.7114, 0.5573], ["O", 0.8627, 0.2307, 0.3291], ["O", 0.1628, 0.1056, 0.7739], ["O", 0.171, 0.9749, 0.3213], ["O", 0.9946, 0.5029, 0.4108], ["O", 0.3566, 0.1637, 0.2594], ["Be", 0.4987, 0.608, 0.8298], ["O", 0.727, 0.9745, 0.5928], ["N", 0.1722, 0.574, 0.5942], ["Be", 0.7736, 0.5885, 0.6235], ["Be", 0.8099, 0.9314, 0.4852], ["Be", 0.0557, 0.4285, 0.5637], ["O", 0.0711, 0.8404, 0.4024], ["O", 0.0234, 0.4024, 0.5049], ["Be", 0.5605, 0.8946, 0.6044], ["O", 0.1278, 0.5717, 0.7993], ["N", 0.5764, 0.6476, 0.7199], ["Mg", 0.7811, 0.6132, 0.8006], ["Be", 0.9182, 0.1794, 0.8146], ["Be", 0.4916, 0.5135, 0.7602], ["Be", 0.9945, 0.6195, 0.3181], ["Be", 0.2778, 0.6268, 0.7755], ["O", 0.4978, 0.4979, 0.5237], ["N", 0.3285, 0.4688, 0.6441], ["Be", 0.3586, 0.4335, 0.4878], ["Mg", 0.4652, 0.751, 0.4895], ["O", 0.0977, 0.8019, 0.5874], ["O", 0.4688, 0.9348, 0.8689], ["Mg", 0.9525, 0.4033, 0.7734], ["O", 0.8995, 0.6817, 0.3373], ["Be", 0.7625, 0.6252, 0.3049], ["N", 0.2468, 0.5258, 0.3223], ["Mg", 0.1576, 0.5732, 0.4653], ["O", 0.366, 0.0546, 0.7322], ["Be", 0.1883, 0.8523, 0.361], ["Mg", 0.9122, 0.1119, 0.6481], ["Be", 0.3404, 0.9137, 0.4595], ["Be", 0.8544, 0.3842, 0.2451], ["Be", 0.4529, 0.9226, 0.3634], ["N", 0.6098, 0.0405, 0.3791], ["Mg", 0.0462, 0.6333, 0.6416], ["O", 0.9601, 0.2922, 0.6009], ["O", 0.8414, 0.0129, 0.8], ["Be", 0.6646, 0.0346, 0.4382], ["O", 0.0828, 0.9478, 0.5042], ["O", 0.4224, 0.3508, 0.4439], ["Be", 0.8374, 0.9149, 0.2845], ["Mg", 0.7463, 0.8384, 0.3919], ["Mg", 0.4621, 0.2356, 0.6959], ["Mg", 0.2451, 0.3105, 0.7819], ["Mg", 0.9497, 0.1806, 0.2623], ["O", 0.7248, 0.1632, 0.474], ["Be", 0.8393, 0.9433, 0.5722], ["N", 0.7514, 0.4264, 0.7703], ["N", 0.3773, 0.0772, 0.4794], ["O", 0.4551, 0.4691, 0.2283], ["O", 0.9635, 0.7512, 0.7753], ["O", 0.5872, 0.9773, 0.7559], ["Be", 0.5577, 0.4311, 0.4836], ["O", 0.8553, 0.6964, 0.6717], ["N", 0.0683, 0.3043, 0.8106], ["O", 0.2453, 0.9308, 0.8133], ["O", 0.7041, 0.3257, 0.3752], ["Be", 0.5677, 0.8778, 0.871], ["Be", 0.5953, 0.1406, 0.6294], ["Be", 0.263, 0.3027, 0.6578], ["Be", 0.9187, 0.8178, 0.5], ["O", 0.4222, 0.8179, 0.3197], ["Mg", 0.1082, 0.4101, 0.6581], ["O", 0.9793, 0.0101, 0.6038], ["O", 0.7936, 0.8147, 0.5352], ["N", 0.6181, 0.5663, 0.6278], ["Be", 0.9759, 0.7836, 0.7161], ["Mg", 0.5821, 0.1999, 0.5072], ["Mg", 0.1499, 0.0843, 0.2532], ["O", 0.4379, 0.3509, 0.7503], ["Mg", 0.5215, 0.7766, 0.7546], ["Be", 0.586, 0.171, 0.3733], ["O", 0.1503, 0.7159, 0.3275], ["O", 0.9396, 0.4427, 0.6901], ["Be", 0.6973, 0.2796, 0.8017], ["O", 0.7152, 0.9567, 0.3005], ["Be", 0.7722, 0.3862, 0.7116], ["O", 0.2109, 0.1147, 0.4174], ["O", 0.5792, 0.5255, 0.8186], ["Be", 0.2519, 0.3841, 0.3123], ["Be", 0.9813, 0.681, 0.5565], ["O", 0.6957, 0.3181, 0.2312], ["O", 0.924, 0.6723, 0.4987], ["Be", 0.5707, 0.8267, 0.323], ["O", 0.6634, 0.2023, 0.5762], ["Mg", 0.608, 0.6777, 0.5662], ["Be", 0.31, 0.1902, 0.4726], ["N", 0.3477, 0.5363, 0.798], ["Mg", 0.5407, 0.3767, 0.3682], ["O", 0.5801, 0.7744, 0.8329], ["Be", 0.3274, 0.589, 0.6078], ["N", 0.5776, 0.7029, 0.3543], ["Mg", 0.0917, 0.1023, 0.5444], ["Mg", 0.8166, 0.3549, 0.4454], ["Be", 0.0936, 0.0978, 0.7183], ["Mg", 0.9383, 0.6477, 0.42], ["O", 0.9075, 0.4687, 0.2968], ["Be", 0.7525, 0.0716, 0.7624], ["Mg", 0.0785, 0.1164, 0.357], ["O", 0.754, 0.7386, 0.2661], ["Be", 0.627, 0.021, 0.6958], ["Be", 0.1743, 0.4603, 0.8201], ["Mg", 0.3366, 0.892, 0.69], ["Be", 0.2709, 0.68, 0.3172], ["Mg", 0.5257, 0.3406, 0.2463], ["Be", 0.3418, 0.0734, 0.412], ["O", 0.7886, 0.1008, 0.7016], ["Mg", 0.7996, 0.151, 0.5452], ["O", 0.3413, 0.2293, 0.6363], ["O", 0.7932, 0.2109, 0.8006], ["Mg", 0.4637, 0.023, 0.7982], ["O", 0.4396, 0.1607, 0.3618], ["Be", 0.7325, 0.0772, 0.3358], ["O", 0.1203, 0.2837, 0.4031], ["Mg", 0.3889, 0.5666, 0.3822], ["O", 0.3615, 0.3764, 0.3524], ["Mg", 0.817, 0.3556, 0.6187], ["O", 0.1157, 0.2293, 0.6872], ["Mg", 0.528, 0.5851, 0.2892], ["Mg", 0.0577, 0.2603, 0.4748], ["O", 0.7169, 0.9461, 0.8948], ["O", 0.9485, 0.0092, 0.2424], ["Be", 0.8003, 0.5212, 0.5249], ["Mg", 0.4458, 0.4002, 0.5936], ["N", 0.5162, 0.9792, 0.6471], ["Be", 0.7536, 0.8885, 0.8423], ["Mg", 0.2295, 0.918, 0.5333], ["O", 0.3339, 0.5513, 0.459], ["Mg", 0.0612, 0.4028, 0.3589], ["O", 0.9141, 0.9326, 0.3434], ["O", 0.121, 0.7909, 0.6934], ["O", 0.9386, 0.322, 0.2197], ["O", 0.1347, 0.2375, 0.2938], ["O", 0.6312, 0.4817, 0.3039], ["O", 0.5437, 0.2221, 0.8176], ["Be", 0.3305, 0.0978, 0.3126], ["Mg", 0.1402, 0.7448, 0.7709], ["Be", 0.5615, 0.3648, 0.7932], ["Be", 0.9984, 0.8537, 0.3475], ["Be", 0.4903, 0.5617, 0.6671], ["N", 0.4542, 0.7346, 0.575], ["Be", 0.6965, 0.6587, 0.6818], ["Be", 0.2766, 0.2943, 0.4025], ["N", 0.6885, 0.4127, 0.4854], ["O", 0.9179, 0.0837, 0.5102], ["O", 0.3281, 0.9151, 0.3969], ["O", 0.6613, 0.8969, 0.459], ["O", 0.2351, 0.2695, 0.5089], ["Be", 0.26, 0.0455, 0.7712], ["Mg", 0.0311, 0.8883, 0.6383], ["N", 0.8617, 0.5426, 0.5858], ["O", 0.8405, 0.808, 0.8506], ["Mg", 0.9703, 0.9334, 0.7902], ["Be", 0.8149, 0.3447, 0.3347], ["O", 0.9938, 0.9446, 0.7077], ["O", 0.8901, 0.8793, 0.4457], ["O", 0.6547, 0.2774, 0.6717], ["Be", 0.0678, 0.951, 0.4418], ["O", 0.33, 0.7571, 0.7435], ["N", 0.2893, 0.7809, 0.4985], ["H", 0.6745, 0.2492, 0.204], ["H", 0.7785, 0.7416, 0.2295], ["H", 0.3922, 0.4622, 0.201], ["H", 0.0024, 0.3686, 0.1911], ["H", 0.2169, 0.9281, 0.8492], ["H", 0.8529, 0.8006, 0.8877], ["H", 0.7675, 0.0351, 0.9119], ["H", 0.476, 0.9947, 0.8978]]}, "structure_after_r2scan": {"lattice_angstrom": [[11.0, 0.0, 0.0], [-5.5, 9.526, 0.0], [0.0, 0.0, 25.404]], "sites_fractional": [["Mo", 0.1341, 0.6892, 0.0547], ["S", 0.7999, 0.355, 0.9926], ["S", 0.8035, 0.358, 0.115], ["Mo", 0.3009, 0.0227, 0.0554], ["S", 0.9681, 0.6905, 0.9931], ["S", 0.9667, 0.6881, 0.1163], ["Mo", 0.1332, 0.1883, 0.0538], ["S", 0.8013, 0.8557, 0.9939], ["S", 0.8001, 0.8552, 0.1168], ["Mo", 0.3008, 0.523, 0.0539], ["S", 0.9659, 0.1873, 0.9924], ["S", 0.9681, 0.1892, 0.1155], ["Mo", 0.4668, 0.8558, 0.0554], ["S", 0.1344, 0.5233, 0.9924], ["S", 0.1341, 0.5217, 0.1155], ["Mo", 0.4676, 0.3562, 0.0544], ["S", 0.134, 0.021, 0.9933], ["S", 0.1339, 0.0235, 0.1166], ["Mo", 0.6341, 0.689, 0.0547], ["S", 0.3008, 0.3558, 0.9925], ["S", 0.299, 0.3551, 0.1148], ["Mo", 0.8006, 0.0222, 0.055], ["S", 0.4684, 0.691, 0.993], ["S", 0.4668, 0.688, 0.1163], ["Mo", 0.634, 0.1902, 0.0553], ["S", 0.3011, 0.8565, 0.9937], ["S", 0.2998, 0.8552, 0.1168], ["Mo", 0.8009, 0.5229, 0.0539], ["S", 0.4672, 0.1886, 0.9935], ["S", 0.4676, 0.1909, 0.1167], ["Mo", 0.9672, 0.8557, 0.0554], ["S", 0.6338, 0.5229, 0.9927], ["S", 0.6352, 0.5223, 0.1158], ["Mo", 0.9679, 0.3554, 0.0537], ["S", 0.6327, 0.0234, 0.9948], ["S", 0.6344, 0.0231, 0.117], ["Be", 0.2944, 0.7053, 0.557], ["O", 0.8589, 0.223, 0.328], ["O", 0.1792, 0.1188, 0.7744], ["O", 0.1673, 0.9651, 0.3192], ["O", 0.9921, 0.4974, 0.409], ["O", 0.3513, 0.1526, 0.2567], ["Be", 0.5141, 0.6123, 0.8347], ["O", 0.7284, 0.9681, 0.5928], ["N", 0.1738, 0.5683, 0.5939], ["Be", 0.7794, 0.5866, 0.6237], ["Be", 0.8099, 0.925, 0.4844], ["Be", 0.0548, 0.4241, 0.5632], ["O", 0.0693, 0.8329, 0.4009], ["O", 0.0228, 0.3988, 0.504], ["Be", 0.5618, 0.8865, 0.6056], ["O", 0.1301, 0.5731, 0.8058], ["N", 0.5856, 0.6424, 0.7215], ["Mg", 0.7925, 0.5967, 0.8037], ["Be", 0.9361, 0.1771, 0.8152], ["Be", 0.5341, 0.5145, 0.7629], ["Be", 0.989, 0.6116, 0.3178], ["Be", 0.2893, 0.6427, 0.7901], ["O", 0.4954, 0.4902, 0.5232], ["N", 0.3342, 0.468, 0.6456], ["Be", 0.3583, 0.427, 0.4863], ["Mg", 0.4651, 0.7448, 0.4891], ["O", 0.1007, 0.7992, 0.588], ["O", 0.4694, 0.9225, 0.8694], ["Mg", 0.963, 0.3999, 0.777], ["O", 0.8943, 0.674, 0.3366], ["Be", 0.7536, 0.6191, 0.306], ["N", 0.2448, 0.5164, 0.3173], ["Mg", 0.1568, 0.5696, 0.465], ["O", 0.3705, 0.0501, 0.733], ["Be", 0.1854, 0.8431, 0.3592], ["Mg", 0.9182, 0.1111, 0.6471], ["Be", 0.3406, 0.907, 0.4579], ["Be", 0.8515, 0.3717, 0.2458], ["Be", 0.4499, 0.9124, 0.3619], ["N", 0.607, 0.0299, 0.378], ["Mg", 0.0487, 0.6276, 0.6423], ["O", 0.9601, 0.287, 0.5998], ["O", 0.8605, 0.0126, 0.7997], ["Be", 0.6636, 0.0276, 0.4375], ["O", 0.0826, 0.9417, 0.5027], ["O", 0.423, 0.346, 0.442], ["Be", 0.8315, 0.9033, 0.2819], ["Mg", 0.7426, 0.8285, 0.3916], ["Mg", 0.4657, 0.2297, 0.6959], ["Mg", 0.2672, 0.3232, 0.7891], ["Mg", 0.9374, 0.1637, 0.2615], ["O", 0.7215, 0.1561, 0.4734], ["Be", 0.837, 0.9308, 0.5744], ["N", 0.7545, 0.4083, 0.7735], ["N", 0.3768, 0.0717, 0.4768], ["O", 0.4593, 0.4576, 0.2229], ["O", 0.9632, 0.7448, 0.7769], ["O", 0.603, 0.9702, 0.7583], ["Be", 0.5571, 0.4261, 0.4828], ["O", 0.8631, 0.6969, 0.6717], ["N", 0.0829, 0.3075, 0.8145], ["O", 0.2424, 0.9342, 0.8158], ["O", 0.6997, 0.3163, 0.3752], ["Be", 0.5838, 0.8849, 0.871], ["Be", 0.5981, 0.1302, 0.6315], ["Be", 0.2666, 0.3008, 0.6579], ["Be", 0.9187, 0.8104, 0.4999], ["O", 0.4203, 0.8094, 0.3173], ["Mg", 0.1106, 0.4049, 0.6579], ["O", 0.9801, 0.0035, 0.6033], ["O", 0.7945, 0.8091, 0.5348], ["N", 0.6241, 0.5656, 0.628], ["Be", 0.9827, 0.7796, 0.7173], ["Mg", 0.5801, 0.1944, 0.508], ["Mg", 0.1431, 0.0718, 0.2529], ["O", 0.4597, 0.3494, 0.7549], ["Mg", 0.5297, 0.7678, 0.7599], ["Be", 0.5829, 0.1613, 0.3726], ["O", 0.1467, 0.707, 0.325], ["O", 0.9431, 0.434, 0.6918], ["Be", 0.7053, 0.2593, 0.8043], ["O", 0.7136, 0.9524, 0.2966], ["Be", 0.7796, 0.3732, 0.7133], ["O", 0.209, 0.1084, 0.4153], ["O", 0.5994, 0.537, 0.8214], ["Be", 0.2447, 0.3708, 0.3114], ["Be", 0.9849, 0.6766, 0.5573], ["O", 0.6909, 0.2954, 0.2328], ["O", 0.9267, 0.667, 0.4992], ["Be", 0.5701, 0.8197, 0.3203], ["O", 0.661, 0.1915, 0.5772], ["Mg", 0.6081, 0.6719, 0.5655], ["Be", 0.3098, 0.1844, 0.4706], ["N", 0.3559, 0.5485, 0.8109], ["Mg", 0.5371, 0.3666, 0.3678], ["O", 0.6048, 0.7797, 0.8381], ["Be", 0.33, 0.5853, 0.6082], ["N", 0.5784, 0.6943, 0.3506], ["Mg", 0.0881, 0.0951, 0.5423], ["Mg", 0.8161, 0.3491, 0.4457], ["Be", 0.1039, 0.1018, 0.7196], ["Mg", 0.9334, 0.6412, 0.4201], ["O", 0.9031, 0.4607, 0.2961], ["Be", 0.7673, 0.0657, 0.7633], ["Mg", 0.0729, 0.109, 0.3568], ["O", 0.75, 0.7295, 0.2639], ["Be", 0.6362, 0.0124, 0.6981], ["Be", 0.1831, 0.4641, 0.8258], ["Mg", 0.3401, 0.8842, 0.6929], ["Be", 0.268, 0.6718, 0.3143], ["Mg", 0.5245, 0.3274, 0.2468], ["Be", 0.3387, 0.0648, 0.4098], ["O", 0.7983, 0.0972, 0.7022], ["Mg", 0.7982, 0.1421, 0.5446], ["O", 0.3475, 0.2287, 0.6375], ["O", 0.8078, 0.2027, 0.8033], ["Mg", 0.4582, 0.9952, 0.7957], ["O", 0.4364, 0.1507, 0.3592], ["Be", 0.7287, 0.0693, 0.3342], ["O", 0.1197, 0.2803, 0.401], ["Mg", 0.3875, 0.5607, 0.3798], ["O", 0.3575, 0.3664, 0.3498], ["Mg", 0.8161, 0.3485, 0.619], ["O", 0.117, 0.2246, 0.6846], ["Mg", 0.517, 0.5695, 0.2864], ["Mg", 0.0581, 0.258, 0.4732], ["O", 0.7349, 0.9756, 0.894], ["O", 0.9423, 0.9966, 0.2386], ["Be", 0.8025, 0.5166, 0.5256], ["Mg", 0.4519, 0.398, 0.5943], ["N", 0.5213, 0.9688, 0.6505], ["Be", 0.7766, 0.9, 0.8463], ["Mg", 0.2279, 0.9107, 0.5316], ["O", 0.3332, 0.5444, 0.4569], ["Mg", 0.0594, 0.3996, 0.357], ["O", 0.9099, 0.925, 0.3414], ["O", 0.1263, 0.7786, 0.6963], ["O", 0.9483, 0.3247, 0.2195], ["O", 0.1263, 0.2251, 0.2919], ["O", 0.627, 0.4713, 0.3026], ["O", 0.5502, 0.1986, 0.8191], ["Be", 0.3266, 0.0875, 0.3104], ["Mg", 0.1423, 0.7436, 0.7751], ["Be", 0.5753, 0.3379, 0.7917], ["Be", 0.9943, 0.8456, 0.3464], ["Be", 0.4966, 0.5588, 0.6685], ["N", 0.4553, 0.7297, 0.5741], ["Be", 0.7044, 0.6581, 0.6816], ["Be", 0.2749, 0.2873, 0.4009], ["N", 0.6896, 0.4093, 0.4855], ["O", 0.9183, 0.0799, 0.5069], ["O", 0.3249, 0.9053, 0.3951], ["O", 0.6608, 0.8895, 0.4581], ["O", 0.2338, 0.2618, 0.5064], ["Be", 0.2716, 0.0527, 0.773], ["Mg", 0.038, 0.8879, 0.6392], ["N", 0.8652, 0.5372, 0.5864], ["O", 0.8767, 0.837, 0.8596], ["Mg", 0.989, 0.9343, 0.7927], ["Be", 0.8111, 0.3371, 0.3348], ["O", 0.0136, 0.9449, 0.7098], ["O", 0.8878, 0.8687, 0.4447], ["O", 0.6586, 0.2693, 0.6734], ["Be", 0.0664, 0.9431, 0.4406], ["O", 0.3436, 0.7757, 0.758], ["N", 0.2891, 0.7748, 0.4977], ["H", 0.664, 0.2175, 0.2092], ["H", 0.7842, 0.732, 0.2287], ["H", 0.3749, 0.4284, 0.2032], ["H", 0.0453, 0.3959, 0.2254], ["H", 0.2224, 0.9405, 0.8521], ["H", 0.8917, 0.8305, 0.8964], ["H", 0.7747, 0.0756, 0.8961], ["H", 0.486, 0.0003, 0.8916]]}, "definitions": "The barrier for holes is the channel's valence edge less the insulator's, and that for electrons is the insulator's conduction edge less the channel's. By our own rule, the glass's valence edge passes over one filled level for every 20 anions, which in oxides usually puts it 0.2 to 0.7 eV under the highest, and with nitrogen can put it further. Its conduction edge passes over up to as many empty levels that are spread over fewer than ten atoms.", "run_times": ["r²SCAN and HSE06 on the channel in our DFT code, 2 runs (3 to 12 atoms): 8 to 30 s each on 16 vCPUs (AMD EPYC, Intel Xeon).", "melt, quench and vibrations of the glass with PET-MAD, 6 runs (147 atoms): 3,149 to 3,360 s each on 4 vCPUs (AMD EPYC).", "r²SCAN relaxation of the glass in our DFT code, 6 runs (147 atoms): 102 to 812 s each on 16 vCPUs (AMD EPYC, Intel Xeon).", "levels of the glass in our DFT code, once with HSE06 and twice with dielectric-dependent PBE0, 6 runs (147 atoms): 258 to 689 s each on 16 vCPUs (AMD EPYC, Intel Xeon).", "melt and quench of the film with PET-MAD, 16 runs (174 atoms): 2,611 to 4,003 s each on 4 vCPUs (AMD EPYC).", "relaxation of the sheet on the film with PET-MAD and D3, 16 runs (210 atoms): 623 to 987 s each on 4 vCPUs (AMD EPYC).", "r²SCAN+rVV10 relaxation of the stack in our DFT code, 16 runs (210 atoms): 82 to 425 s each on 16 vCPUs (AMD EPYC, Intel Xeon)."]}